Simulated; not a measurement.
{"formula": "TlAuS", "space_group": "Pmma", "property": "refractive index and optical absorption", "method": {"name": "r²SCAN+rVV10 by independent particles, moved to HSE06's gap, without excitons, local fields, phonons or spin–orbit coupling", "program": "dft", "known_error": "In our test on PbTe, whose gap spin–orbit coupling nearly closes, this method falsely made it a solar cell of 28% efficiency."}, "notes": ["Coordinates of k are in the reciprocal axes of the conventional cell.", "The remaining notes are on the crystal's structure and ground state.", "Without spin–orbit coupling, a narrow gap in r²SCAN+rVV10 of a compound of Sb, Te, Hg or Tl can be too wide as well as too narrow."], "caution": "Some of these results are doubtful; see the notes after them.", "values": {"refractive_index_at_long_wavelengths": 3.25, "electronic_permittivity": 10.6, "refractive_index_at_589_nm": 3.93, "refractive_index_at_589_nm_by_polarisation": {"along a": 3.68, "along b": 3.93, "along c": 4.16}, "birefringence_at_long_wavelengths": 0.131, "birefringence_at_589_nm": 0.487, "abbe_number": null, "onset_of_direct_absorption_at_1_per_μm_eV": 1.26, "onset_above_band_gap_eV": 1.03, "onset_of_direct_absorption_at_10_per_μm_eV": 2.02, "direct_absorption_at_589_nm_per_μm": 12, "efficiency_of_an_ideal_solar_cell_0.5_μm_thick_by_direct_absorption_percent": 0.9}, "structure": {"cell": {"a": 6.456, "b": 4.441, "c": 5.404}, "sites": [["Tl", "2e", 0.25, 0, 0.3019], ["Au", "2b", 0, 0.5, 0], ["S", "2f", 0.25, 0.5, 0.6918]], "relaxed_in": "r²SCAN+rVV10", "starting_structure": "a calculated one, made by putting other elements into a structure from the Materials Project or the Crystallography Open Database and relaxing it with the learned potential PET-OMat"}, "ground_state": {"method": "r²SCAN+rVV10", "program": "dft", "energy_above_hull_meV_per_atom": 22, "magnetic_order": "none"}, "notes_on_the_results": {"notes": ["Spin–orbit coupling takes much of HSE06's gap, so this spectrum, which lacks it, may be far from the real one.", "Every transition is moved up by 0.45 eV, which makes the least direct gap 0.88 eV, as in HSE06. The band gap in HSE06 is 0.23 eV, and without phonons nothing is absorbed between the two.", "The transition across r²SCAN+rVV10's least direct gap, at the zone-boundary point k = (0, 0.5, 0), is weak: its Kane energy 2|p|²/m is 0.01 eV, as a mean over polarisations (0.03 along a, 0.00 along b and 0.00 along c). The first transition at that point whose mean Kane energy is 1 eV or more lies 0.21 eV higher.", "Direct absorption that is under 1 per μm, but can still matter in a thick piece, begins at the least direct gap of 0.88 eV.", "Some polarisation reaches 1 per μm at 1.10 eV, and at 1.50 eV all of them do, a spread of 0.40 eV. By axis, it is first reached at 1.46 eV along a, 1.10 eV along b and 1.50 eV along c.", "Up to 8 eV, the mean ε₂, smoothed by 0.1 eV, has a peak of 13 at 2.8 eV.", "Light of 589 nm lies above the direct gap, so the index there is the real part of a complex one, which we haven't tested and which can change fast with the wavelength. The mean index rises by 0.3880 from 656 to 486 nm, for an Abbe number of 7.5, which doesn't count, since the crystal absorbs at or near those wavelengths.", "Sunlight (AM1.5G) offers 69.0 mA/cm² above the band gap of 0.23 eV, of which a film 500 nm thick on a mirror, with no reflection at its front, absorbs 38.8 by direct transitions. With only the radiative loss of a perfect absorber with that gap, a film's efficiency would be 0.9%. With so indirect a gap a real film also absorbs with a phonon's help, as silicon does, and could be far more efficient. That is as uncertain as the absorption near the edge.", "The shift exceeds the gap that it corrects, so the strength of the absorption near the edge is uncertain. If p, d or f levels of Tl and Au form a band edge, spin–orbit coupling mixes them, which can brighten a weak or forbidden transition, though not one that parity forbids, and can shrink the spread between polarisations.", "Spin–orbit coupling, which is left out, leaves little or no band gap, and may move the onsets too. A solar cell's efficiency could be far from this one.", "The onsets share the error of HSE06's gap. In our tests on 27 semiconductors to which it gave under 1 eV, HSE06 missed the measured gap by 0.2 eV on average."]}, "run_times": {"this_property": ["HSE06 single point with band energies, 2 runs (6 atoms, 108 k-points, bands at 4 k-points): 18 to 19 s each on 16 vCPUs (Intel Xeon).", "r²SCAN+rVV10 single point with independent-particle optics (6 atoms, 200 k-points, 100-point k-mesh for the optics, 67 bands, k·p interpolation between the k-points): 34 s on 4 vCPUs (Intel Xeon).", "r²SCAN+rVV10 single point with independent-particle optics (6 atoms, 200 k-points, 1 k-point for the optics, 9 empty bands): 19 s on 4 vCPUs (Intel Xeon).", "Together these used 13 vCPU-minutes."]}}